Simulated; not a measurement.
{"formula": "LaBi3Te6", "space_group": "P2_1/m", "property": "point defect", "of": {"defect": "Gd on La's site"}, "method": {"name": "HSE06 supercell at one k-point, with the atoms held where r²SCAN+rVV10 left them after a search in PBEsol, and corrected for its size, with the 4f electrons of Gd held in the core, as many as Gd³⁺ has", "program": "VASP 6.6.1, with our DFT code for the band gap and the permittivities, and pydefect 0.10.1 for the correction", "known_error": "This sort of defect wasn't checked systematically, but donors' levels deeper than 0.1 eV were 0.3 eV from measured ones on average, and anion vacancies' 0.5 eV; any level at which the 4f shell of Gd gains or loses an electron is missing, and so is any charge that needs one."}, "notes": ["Charges from +2 to −2 were calculated, in a supercell of 60 atoms whose images lie 13.1 Å apart. There, at one mean-value k-point, away from Γ, VASP relaxed 16 defect structures with PBEsol, and then, with r²SCAN+rVV10, the best at each charge that the defect held. A relaxation stops, often at its first step in the second functional, once it is predicted to gain under 4 meV more in the first or 8 meV in the second, and that gain is counted. One that runs out of steps may have up to 50 meV left. The size correction (after Kumagai and Oba) uses a static permittivity of 25 to 43 by axis.", "The 4f electrons of Gd are held in the core, so any band edge, level or trapping that they would bring is left out.", "An electron that might trap itself beside it wasn't sought. Only the nearest neighbours are listed, so longer bonds may be left out.", "The remaining notes are on the crystal's structure and ground state.", "The ground state's band edges weren't searched for again with spin–orbit coupling, so its gap with that may be too wide. The ground state's two gaps alone don't show whether spin–orbit coupling has inverted the bands.", "Without spin–orbit coupling, the gap in r²SCAN+rVV10 of a compound of Pb, Bi or Po can be far wider than the real one, as it is in PbTe and Bi₂Te₃.", "With spin–orbit coupling a gap in r²SCAN+rVV10 is usually too narrow, unless the bands are inverted, so it needn't be nearer the real one than the gap without."], "structure": {"cell": {"a": 13.141, "b": 4.403, "c": 13.132, "beta": 110.34}, "sites": [["La", "2e", 0.1959, 0.25, 0.0437], ["Bi", "2e", 0.3423, 0.25, 0.4501], ["Bi", "2e", 0.6028, 0.25, 0.1483], ["Bi", "2e", 0.9598, 0.25, 0.6953], ["Te", "2e", 0.1217, 0.25, 0.4759], ["Te", "2e", 0.2342, 0.25, 0.8005], ["Te", "2e", 0.5626, 0.25, 0.3862], ["Te", "2e", 0.6011, 0.25, 0.9201], ["Te", "2e", 0.7577, 0.25, 0.7478], ["Te", "2e", 0.9721, 0.25, 0.1081]], "relaxed_in": "r²SCAN+rVV10", "starting_structure": "a calculated one from the Alexandria database"}, "values": {"host_band_gap_eV": 1.13, "stable_charges": [0], "transition_levels": []}, "ground_state": {"method": "r²SCAN+rVV10", "program": "our DFT code", "energy_above_hull_meV_per_atom": 27, "magnetic_order": "none"}, "notes_on_the_results": {"notes": ["VASP then ran HSE06 on three of the defect's structures and on the perfect cell, with the atoms held. Those are the states that were stable in r²SCAN or might become so, and the hybrid hasn't tested any other charge. The valence-band top is the perfect cell's highest level, moved by r²SCAN's step from its k-point to the true top, and the gap of 1.1 eV is HSE06's by our DFT code. These values leave out spin–orbit coupling, which narrows the ground state's gap by 0.79 eV.", "The defect is neutral at every Fermi level, with no level found in the gap. No positive state was found to be stable in the gap (though the crossing (+1/0) lies only 0.04 eV inside the valence band). No negative state was found to be stable in the gap.", "Counting from the valence-band top, the study from r²SCAN+rVV10's energies, in the same gap, has no level in the gap.", "At a charge of 0, it has 8 Te at 3.17 to 3.34 Å, where La had 8 Te at 3.26 to 3.40 Å."]}, "run_times": {"this_property": ["Our DFT code, r²SCAN single point (20 atoms, 18 k-points): 17 s on 4 vCPUs (AMD EPYC).", "Our DFT code, r²SCAN single point (20 atoms, 56 k-points): 16 s on 16 vCPUs (AMD EPYC).", "Our DFT code, r²SCAN single point with band energies, 4 runs (20 atoms): from 13 s (36 k-points, bands at 4 k-points) to 28 s (18 k-points, bands at 45 k-points) on 16 vCPUs (AMD EPYC), summing to 90 s.", "Our DFT code, HSE06 single point with band energies (20 atoms, 18 k-points, bands at 3 k-points): 6.2 min on 32 vCPUs (AMD EPYC).", "Our DFT code, r²SCAN DFPT Γ-point phonons, permittivity and Born charges with their ground state (20 atoms, 36 k-points, 256-point k-mesh for the field's response in a reduced basis): 54 min on 16 vCPUs (AMD EPYC).", "Our DFT code, r²SCAN DFPT permittivity and Born charges with their ground state (20 atoms, 140 k-points, further k-points of its own for the field's response): 6.6 min on 16 vCPUs (AMD EPYC).", "pydefect, finite-size charge corrections, 18 runs: 2 to 4 s each on 4 vCPUs (Intel Xeon), summing to 41 s.", "Its runs, timed or not, include those on the perfect crystal, and the semilocal search for the defect's structures."]}}